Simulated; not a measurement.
{"formula": "CsNaSnF6", "space_group": "P312", "property": "band gap", "method": {"name": "HSE06, without phonons or spin–orbit coupling, but for the values that name the coupling", "program": "dft"}, "notes": ["The change that spin–orbit coupling makes to the gap is from HSE06 made self-consistent with it."], "structure": {"cell": {"a": 5.815, "c": 6.305}, "sites": [["Cs", "1a", 0, 0, 0], ["Na", "1d", "1/3", "2/3", 0.5], ["Sn", "1f", "2/3", "1/3", 0.5], ["F", "6l", 0.4007, 0.0415, 0.6784]], "relaxed_in": "r²SCAN", "starting_structure": "a calculated one from the Alexandria database"}, "values": {"band_gap_eV": 7.83, "gap_type": "direct", "valence_top_at": "Γ", "conduction_bottom_at": "Γ", "least_direct_gap_eV": 7.83, "band_gap_with_spin_orbit_eV": 7.79, "least_direct_gap_with_spin_orbit_eV": 7.79}, "ground_state": {"method": "r²SCAN", "program": "dft", "energy_above_hull_meV_per_atom": 25, "band_gap_eV": 6.5, "band_gap_with_spin_orbit_eV": 6.48, "magnetic_order": "none"}, "notes_on_the_results": {"notes": ["The remaining notes are on the crystal's structure and ground state.", "The crystal lies 25 meV per atom above another structure of this formula, a measured one (COD 1534509) in space group Pbcn."], "on_the_method": {"known_error": "In our tests on 19 halides to which it gave over 6 eV, HSE06 was 2 eV narrower than the measured gap on average."}}, "run_times": {"this_property": ["HSE06 single point with band energies (9 atoms, 48 k-points, bands at 3 k-points): 28 s on 16 vCPUs (Intel Xeon).", "HSE06 single point (9 atoms, 3×3×3 k-mesh): 13 s on 16 vCPUs (Intel Xeon).", "HSE06+SOC single point (9 atoms, 3×3×3 k-mesh): 39 s on 16 vCPUs (Intel Xeon).", "Together these used 21 vCPU-minutes."]}}